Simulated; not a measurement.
{"film": "amorphous In–Hf oxide (In:Hf = 5:1)", "defect": "one H in an oxygen vacancy", "series": "Single H atoms in oxygen vacancies in amorphous In–Hf oxide (In:Hf = 5:1), from site to site", "method": "Plane-wave PAW DFT in our DFT code, at the one k-point (¼, ¼, ¼) and at the film's own fixed lattice. r²SCAN found the structures, with the middle of a smooth cutoff at 330 eV in the searches and then at 540 eV. HSE06, DD-PBE0 and HISS are single points at those structures, at 510 eV. DD-PBE0 has 1/ε∞ = 0.243 of exact exchange, by the film's calculated ε∞, and HISS is a double range-separated hybrid. An even number of electrons was relaxed without spin, and then tested for a lower magnetic state in r²SCAN, but in the hybrids only at saddles with a narrow gap. \"HSE06, relaxed\" is no single point, but has each structure converged again in HSE06. At each charge DFT relaxed starting structures about the site, and for a full shell that stayed there a learned potential proposed more. The lowest form at the site was taken, which needn't be the lowest in the cell. Where hops were searched, it then settled, step by step, into any lower minimum that it reaches with its electrons kept, either over less than 0.2 eV or, if that minimum is no hop away, by a way no higher than its lowest hop. Values are for the settled form unless they say otherwise. Only forms with the H on metal were searched, and a hydroxyl beside trapped electrons may lie lower, as one did by 1.1 eV in r²SCAN in a cell of amorphous SnO₂. Further electrons count as the defect's if a metal within 4.2 Å of the H has a good share of them, so their trap may be a new bond beside it. Some starts at −1 moved metals, an O or the H by 1 to 3 Å to make room for one, and how fast such a form arises is unknown. The learned potential followed up only the first round of those starts, and only where that gave a new or lower form. A formation energy has the Fermi level at the conduction edge, counts O from ½O₂ and H from ½H₂ at rest, and has Kumagai and Oba's correction for a charge's images. A level (q/q′) is the Fermi level at which those charges tie. Levels are counted from the same method's conduction edge in the perfect cell, with its atoms at rest, so a negative one is in the gap and a positive one in the band. That edge is at Γ, from a 2×2×2 mesh. Electrons that spread over more than a quarter of the atoms are the band's, and give no value. Atoms' shares and charges, lengths and harmonic wavenumbers are r²SCAN's. A free energy adds the ideal gas and three modes for each atom that comes or goes, and no other change in the film's vibrations or edges. To see whether the glass itself had relaxed, each full shell's form was undone, with any missing O put back in the best of up to 25 holes. A form one hop away wasn't, and may include such a gain. It's the end of one of the lowest few hops, and others may end lower. A metal counts as bonded to O and to H within 2.65 and 2.45 Å for In and 2.75 and 2.45 Å for Hf. A bond to O is broken or made if it passes that by 0.15 Å on both sides. Coordinates are in Å from the O, the vacant site, the H or the middle of two H.", "film's_making": "The film is modelled by 6 cubic and periodic cells of 155 atoms, with no surface and no hydrogen of their own. They're fully oxidised (In at +3, Hf at +4), so no cation dopes them, and they have no carriers. A learned potential cooled each from a melt, at 30 K/ps from 1,900 to 700 K, at no pressure. Its cations began mixed at random, and cells so small can't show whether they would separate. 5 more of this film's cells were dropped for beginning to crystallise. r²SCAN relaxed the cells to zero pressure, though a cube keeps a shear stress, mostly of 1 to 2 GPa, and aged them: it put a vacancy (neutral, and +2) or a proton at each O, or a hydride beside each metal atom, relaxed, undid that and relaxed again, and kept forms that were over 0.04 eV lower with no O–O or metal–metal bond. A wider search can still find lower ones. A sputtered or ALD film isn't made so, and its structure may differ.", "known_errors": "A random sample of defects was repeated, across some tens of amorphous oxides of In or Sn with various other cations. At the same structures, 34 r²SCAN levels differed in VASP by 0.03 eV, and 70 formation energies by 0.05 (root mean squares; 2 and 4% of the gap). From each method's conduction edge, 136 levels lay on average 0.53 eV higher in r²SCAN than in the RPA with G₀W₀'s edge, and 0.38 higher in HSE06 (20 and 14% of G₀W₀'s gap). DD-PBE0's and HISS's differed from the RPA's by 2 and 4% of it (root mean squares), though their gaps are 19 and 23% wider. None of those was a one-electron level, or that of a hydroxyl's own search. The following tests are of the same methods in amorphous In–Ga–Zn oxides, and not in this film. At 34 sites r²SCAN's search was repeated with twice the effort and another seed. Of their 60 forms, 49 kept their energy within 0.05 eV. Seven came out lower, by up to 0.4 eV (about 30% of r²SCAN's gap), and four higher, by up to 0.75. Forms in five compositions were relaxed again in cells eight times as large, in r²SCAN at the lower cutoff and with no new search. Some bare vacancies then gave their electrons to the band, and fell by 0.4 to 1.5 eV (30% of r²SCAN's gap or more), so the small cell can hold forms that a film wouldn't. They were all three neutral ones whose filled level lay within 0.3 eV of the conduction edge, three of 13 from there to 0.7, and seven of nine at +1 within 0.6, but none of 13 deeper forms. With electrons kept at the defect, 39 levels moved by 0.05 eV (root mean square; 4% of that gap), and 81 formation energies by 0.06, but 20 others, in which more than five atoms move over 0.5 Å, by 0.18 (15%). Those tests were made before starts that rearrange the film were added at −1. With about twice the starts, that form's energy then stayed within 0.05 eV at 11 of 16 sites, fell at two, by up to 0.7 eV (about half of r²SCAN's gap), and rose at three, by up to 0.5. In cells eight times as large, 20 forms with two electrons trapped beside one H were relaxed again too. Five of the nine whose filled level lay over r²SCAN's conduction edge or within 0.3 eV of it gave them to the band, but none of 11 deeper ones. With their electrons kept, their levels moved by 0.05 eV (root mean square; 3% of r²SCAN's gap).", "lab_check": "Nothing that this method gives for defects in this film has been checked against measurements. Against six measured amorphous oxides with Sn or Mg, HSE06's gaps were on average 31% too narrow, and HISS's and DD-PBE0's 12 and 15% off (root mean squares). What follows is of the same method in oxides of In, Ga and Zn alone. We found no measured thermodynamic level or formation energy of this defect in an amorphous film, so those and their trends with composition are unchecked. In crystalline ZnO, r²SCAN makes H on an O site a shallow donor, as is observed. Five of hydrogen's harmonic wavenumbers in crystalline ZnO and In₂O₃ were 5.3% from measured ones in r²SCAN (root mean square, with the stretches' anharmonicity taken out), which just misses our bar of 5%. This defect's two were 8% low and 5% high. HSE06's gap of amorphous InGaZnO₄ is 21% under measured ones, and DD-PBE0's and HISS's are 8 to 9% over.", "cell": {"atoms": "In50 Hf10 O95", "side_Å": 12.62, "film's_density_g/cm³": 7.47}, "site": "cell 2, site 136 (In4), an O that was chosen at random, apart from its cell's others", "that_O_in_the_perfect_film": {"its_metals_(and_how_many_O_each_has)": "In at 2.12 Å (5 O), In at 2.13 Å (5 O), In at 2.27 Å (6 O), In at 2.36 Å (6 O)", "Bader_charge_e": -1.29, "electron's_potential_energy_over_the_mean_at_O_eV": -0.42, "atoms_within_3.5_Å_xyz": "O 0.00 0.00 0.00; In -1.41 -1.58 -0.14; In 2.01 -0.08 -0.70; In -1.40 1.41 -1.11; In 0.67 0.38 2.23; O 2.38 1.14 1.11; O -2.54 -0.38 -1.43; O -2.45 1.54 0.69; O -0.15 -2.80 1.22; O 2.48 -1.80 0.36; O 2.02 1.88 -1.50; O -0.18 3.16 -0.67; O 0.40 2.64 1.87; O -1.24 0.51 3.00"}, "cell's_gap_eV": {"r²SCAN": 1.61, "HSE06": 2.57, "DD-PBE0": 3.2, "HISS": 3.48, "HSE06, relaxed": 2.61}, "calculated_static_permittivity_in_the_correction": 18.2, "charges": [{"charge": "+1", "starting_structures": "27", "hydrogen_is": "H on metal", "hydrogen": [{"nearest_O_Å": 2.8, "its_metals": "In at 1.96 Å (4 O), In at 1.98 Å (4 O)", "Bader_charge_e": -0.5}], "from_the_chosen_site_Å": 0.5, "film's_change": {"furthest_move": "In by 0.30 Å"}, "atoms_within_3.5_Å_xyz": "H 0.00 0.00 0.00; In 1.93 0.14 -0.31; In -1.48 -1.31 0.22; In -1.69 1.81 -0.83; O -2.61 -0.08 -1.02; O -0.18 -2.45 1.60; O 2.22 1.29 1.53; O 2.45 -1.56 0.76; In 0.72 0.63 2.89; O 1.94 2.10 -1.07; O -2.45 1.79 1.10; O 0.33 -1.12 -3.01; O -0.27 3.36 -0.26; O -1.27 -3.07 -0.99", "H's_wavenumbers_cm⁻¹": [1303, 739, 548], "formation_energy_eV": {"r²SCAN": 3.74, "HSE06": 3.64, "DD-PBE0": 3.94, "HISS": 4.24, "HSE06, relaxed": 3.67}, "of_which_the_images'_correction_in_r²SCAN_eV": 0.09, "a_lower_form_one_hop_away": {"hop": "from H on metal to a hydroxyl", "barrier_in_r²SCAN_eV": 0.91, "formation_energy_eV": {"r²SCAN": 3.24, "HSE06": 3.04, "DD-PBE0": 3.35, "HISS": 3.74, "HSE06, relaxed": 3.08}}, "to_add_for_a_free_energy_eV": {"for its O, against 0.2 bar of O₂": {"100 °C": -0.38}, "for its H, against 0.05 bar of H₂": {"100 °C": 0.27, "250 °C": 0.39}, "note": "Those two gases can't be in equilibrium together. In H₂, water sets a far lower potential for O, which wasn't calculated."}}, {"charge": "0", "starting_structures": "7, of which 7 gave electrons to the conduction band", "no_form": "r²SCAN found none here, and the hybrids weren't tried."}, {"charge": "−1", "starting_structures": "68, of which 33 gave electrons to the conduction band, 3 went to another place or bonding and 3 trapped their charge elsewhere in the film", "hydrogen_is": "H on metal", "hydrogen": [{"nearest_O_Å": 2.173, "its_metals": "In at 1.68 Å (4 O), In at 2.30 Å (4 O)", "Bader_charge_e": -0.37}], "trapped_electrons": {"of_the_highest_filled_level": "In with 4 O has 17% (and gains 0.58 e), In with 4 O has 14% (and gains 0.52 e)", "closest_of_those_metals": "In–In at 3.04 Å, against 3.77 in the perfect film"}, "from_the_chosen_site_Å": 1.77, "film's_change": {"furthest_move": "In by 0.45 Å", "bonds_broken": "2 In–O"}, "atoms_within_3.5_Å_xyz": "H 0.00 0.00 0.00; In 0.43 1.40 0.83; O -0.37 -2.09 -0.44; In -1.39 -0.47 -1.78; O 2.19 -0.86 -1.25; In 1.64 -2.05 0.45; O 1.42 -0.81 2.11; O -1.56 1.73 1.50; O -2.73 -0.52 0.01; In 1.34 0.72 -2.39; O 2.12 2.09 -0.50; In -1.98 -2.17 1.06", "H's_wavenumbers_cm⁻¹": [1989, 599, 534], "trapped_electrons'_Kohn–Sham_level_eV": {"r²SCAN": -0.53, "HSE06": -1.08, "DD-PBE0": -1.7, "HISS": -1.61, "HSE06, relaxed": -1.24}, "formation_energy_eV": {"r²SCAN": 5.11, "HSE06": 4.58, "DD-PBE0": 4.3, "HISS": 4.49, "HSE06, relaxed": 4.51}, "of_which_the_images'_correction_in_r²SCAN_eV": 0.08, "to_add_for_a_free_energy_eV": {"for its O, against 0.2 bar of O₂": {"100 °C": -0.38}, "for its H, against 0.05 bar of H₂": {"100 °C": 0.3}, "note": "Those two gases can't be in equilibrium together. In H₂, water sets a far lower potential for O, which wasn't calculated."}}], "level_(+1/−1)_from_the_conduction_edge_eV": {"r²SCAN": 0.68, "HSE06": 0.47, "DD-PBE0": 0.18, "HISS": 0.13, "HSE06, relaxed": 0.42}, "that_level_with_the_lower_forms_one_hop_away_eV": {"r²SCAN": 0.93, "HSE06": 0.77, "DD-PBE0": 0.48, "HISS": 0.37, "HSE06, relaxed": 0.72}, "stable_charge_at_the_conduction_edge,_before_any_hop": {"r²SCAN": "+1", "HSE06": "+1", "DD-PBE0": "+1", "HISS": "+1", "HSE06, relaxed": "+1"}, "those_methods_agree_on_it": true, "formation_energy_of_this_site's_vacancy_with_no_H,_before_any_settling_elsewhere,_by_charge_eV": {"+2": {"r²SCAN": 4.64, "HSE06": 4.63, "DD-PBE0": 5.23, "HISS": 5.67, "HSE06, relaxed": 4.66}, "0": {"r²SCAN": 3.83, "HSE06": 3.53, "DD-PBE0": 3.54, "HISS": 3.94, "HSE06, relaxed": 3.52}}, "energy_of_filling_it_from_H₂,_for_each_H,_with_electrons_at_the_conduction_edge_eV": {"from charge 0 to +1": {"r²SCAN": -0.09, "HSE06": 0.11, "DD-PBE0": 0.4, "HISS": 0.29, "HSE06, relaxed": 0.15}, "from charge +2 to +1": {"r²SCAN": -0.9, "HSE06": -0.99, "DD-PBE0": -1.29, "HISS": -1.43, "HSE06, relaxed": -0.99}}, "repeats": [{"method": "Exact exchange with RPA correlation in our DFT code, on r²SCAN's orbitals, with a screening cutoff of 200 eV and at the same k-point and structures. The program warns of so coarse a mesh, but in one InGaZnO₄ cell a 2×2×2 one moved a level and two barriers by under 0.01 eV (about 1% of a barrier). The gap and the edge are G₀W₀'s, on r²SCAN, with a 2×2×2 mesh and a screening cutoff of 100 eV, and the images' correction is r²SCAN's.", "cell's_gap_eV": 2.81, "level_(+1/−1)_from_the_conduction_edge_eV": 0.15}], "notes": ["At charge −1, a start in which the vacancy or its H went to another place or bonding lay 0.5 eV lower in the search."], "note_on_the_runs": "A run of rough relaxations has up to four, with the time of all and the steps of the longest.", "run_times": ["rough r²SCAN relaxations of a search, in our DFT code, 36 runs (155 atoms): 47 to 1,725 s each on 4 vCPUs (AMD EPYC, Intel Xeon).", "relaxations with a learned potential, and not DFT, 2 runs (155 atoms): 5 s each on one shared H100.", "r²SCAN relaxation and single point, in our DFT code, 3 runs (155 atoms): 270 to 441 s each on 8 vCPUs (AMD EPYC, Intel Xeon).", "single points in HSE06, DD-PBE0, HISS, with the search for lower states, in our DFT code, 3 runs (155 atoms): 44 to 67 s each on one H100.", "HSE06 relaxation and single point, in our DFT code, 3 runs (155 atoms): 24 to 30 s each on one H100.", "r²SCAN force constants by finite differences, in our DFT code, 3 runs (155 atoms): 259 to 528 s each on 8 vCPUs (AMD EPYC, Intel Xeon).", "the molecule O₂ in each method, in our DFT code (2 atoms): 53 s on one H200.", "the molecule H₂ in each method, in our DFT code (2 atoms): 69 s on one H200.", "single point with r²SCAN, then GW, in our DFT code (155 atoms): 40 s on one H100.", "single point with r²SCAN, then the RPA, in our DFT code, 2 runs (155 atoms): 87 to 89 s each on one H100.", "single points in r²SCAN, HSE06, DD-PBE0, HISS, with the search for lower states, in our DFT code (155 atoms): 124 s on one H100.", "single points in HSE06, with the search for lower states, in our DFT code (155 atoms): 39 s on one H100."]}